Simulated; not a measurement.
{"formula": "La4MgZn", "space_group": "P4/mmm", "property": "magnetic ground state among collinear orders", "method": {"name": "r²SCAN", "program": "dft", "known_error": "On metals with no moment on V to Ni or in an f shell in our tests, it told rightly whether a magnet has a net moment or is an antiferromagnet in 4 of 7, gave moments to 7 of 18 that have no magnetic order, and made weak magnets' moments several times too large. Its competing phases and elements may have used any of our builds. Put on one zero, their energies agreed within 0.13 meV per atom in nine of ten, but about one magnetic run in fifty ended in another state."}, "notes": ["The moments are spins alone, and a site's is that within a sphere whose radius is about 0.4 of its atom's shortest bond.", "A label such as La1 counts that element's sites, in the structure's order.", "The polarisation is averaged over about 0.1 eV.", "r²SCAN can give a metal moments that are too large, or that the real one lacks, and can choose the wrong order."], "caution": "Some of these results are doubtful; see the notes after them.", "structure": {"cell": {"a": 3.882, "c": 12.756}, "sites": [["La", "2g", 0, 0, 0.364], ["La", "2h", 0.5, 0.5, 0.1612], ["Mg", "1a", 0, 0, 0], ["Zn", "1d", 0.5, 0.5, 0.5]], "relaxed_in": "r²SCAN", "starting_structure": "a calculated one from the Alexandria database"}, "values": {"magnetic_order": "ferromagnetic", "kind_of_order_is_decided_in_this_method": false, "net_moment_μB_per_formula_unit": 1.72, "magnetisation_T": 0.1, "site_moments_μB": {"La1": 0.22, "La2": 0.21, "Mg": -0.09, "Zn": -0.07}, "spin_polarisation_at_fermi_level_percent": 18, "list_of_orders": [{"order": "parallel spins", "energy_meV_per_magnetic_atom": 0}, {"order": "spins opposed in none of the La1–La1 pairs at 3.47 Å and all of the La2–La2 pairs at 4.11 Å", "energy_meV_per_magnetic_atom": 14.3}, {"order": "spins opposed in all of the La1–La1 pairs at 3.47 Å and none of the La2–La2 pairs at 4.11 Å", "energy_meV_per_magnetic_atom": 17.2}]}, "ground_state": {"method": "r²SCAN", "program": "dft", "energy_above_hull_meV_per_atom": 6}, "notes_on_the_results": {"notes": ["A rougher run with slight opposed spins ended close enough in energy to parallel spins that those may not be the lowest, so the kind of order isn't decided.", "By their coarse meshes of k-points, the list's energies can be several meV off.", "This is the lowest state found from 17 collinear starts. The list's distances and energies, per La, are from rougher runs with fewer k-points, on the structure relaxed from parallel spins. With the full k-points, and relaxed only where that promised a gain, the best other state lies 16.8 meV per La higher. The list leaves out further states, from +30 up. One rougher run, whose opposed spins are slight within the atomic spheres, ended 8.1 meV per La above parallel spins, and isn't counted among the other states. So parallel spins may lead by less or not at all."]}}